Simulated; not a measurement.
{"formula": "Y3NiIr", "space_group": "C2/m", "property": "plasma frequency and Fermi velocity", "method": {"name": "r²SCAN", "program": "The DFT code and BoltzTraP2 26.3.1", "known_error": "In our tests on 28 metals, its plasma frequencies missed the measured ones by 13% in the median and were mostly too high, most of all in the magnets Fe and FeSn, at 1.7 and 2.6 times the measured."}, "notes": ["BoltzTraP2 interpolated the bands from 760 irreducible k-points. The sums over the Fermi surface are at 300 K, without spin–orbit coupling. The plasma frequency is Drude's, unscreened. All electrons are taken to have one mean free path λ, which isn't calculated. Correlations that make electrons heavier are left out."], "values": {"plasma_frequency_eV": 2.51, "rms_fermi_velocity_1e5_m_per_s": 2.6, "resistivity_times_mean_free_path_1e-16_ohm_m2": 22.9, "lowest_plasma_frequency_eV": 1.89, "highest_plasma_frequency_eV": 2.85, "resistivity_times_mean_free_path_along_best_axis_1e-16_ohm_m2": 16.9, "resistivity_times_mean_free_path_along_worst_axis_1e-16_ohm_m2": 37.6}, "structure": {"cell": {"a": 13.368, "b": 3.94, "c": 9.239, "beta": 108.33}, "sites": [["Y", "4i", 0.1028, 0, 0.1827], ["Y", "4i", 0.3603, 0, 0.1235], ["Y", "4i", 0.3662, 0, 0.4983], ["Ni", "4i", 0.0328, 0, 0.6398], ["Ir", "4i", 0.2427, 0, 0.7445]], "relaxed_in": "r²SCAN", "starting_structure": "a calculated one, made by putting other elements into a structure from the Materials Project or the Crystallography Open Database and relaxing it with the learned potential PET-OMat"}, "ground_state": {"method": "r²SCAN", "program": "dft", "energy_above_hull_meV_per_atom": 32, "magnetic_order": "none"}, "notes_on_the_results": {"notes": ["The plasma frequency is 2.85 eV along b, 2.67 at 12° from [101] and 1.89 at 10° from [10−1], with a root mean square of 2.51. On their own k-mesh, these sums have 0.82 states per eV and atom at the Fermi level.", "The resistivity times λ is 16.9 × 10⁻¹⁶ Ω m² along b, 22.1 at 14° from [101] and 37.6 at 8° from [10−1], with a harmonic mean of 22.9."]}, "run_times": {"this_property": ["r²SCAN single point with band energies, 5 runs (10 atoms, 225 k-points): from 10 s (bands at 111 k-points) to 28 s (bands at 760 k-points) on 16 vCPUs (AMD EPYC), summing to 99 s.", "BoltzTraP2, band interpolation and Boltzmann transport, 3 runs (10 atoms, 8 bands): from 3 s (111 irreducible k-points) to 4 s (760 irreducible k-points) on 4 vCPUs (AMD EPYC), summing to 11 s.", "Together these used 27 vCPU-minutes."]}}